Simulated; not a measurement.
{"formula": "KMnGa2(PO4)3·2H2O", "space_group": "C2/c", "property": "magnetocrystalline anisotropy and orbital moments", "method": {"name": "r²SCAN with spin–orbit coupling, in the projected form, by second variation", "program": "dft", "known_error": "On insulators with first-row d³ or high-spin d⁵ ions in our tests, it missed the measured anisotropy by up to 0.35 meV per magnetic atom. On eight of those in the DFT code, second variation missed by up to 0.13 meV, which was half of that crystal's measured value, and gave the wrong sign for one with a tiny anisotropy. r²SCAN has no unique form for spins that can tilt. On 60 random magnets with small cells, in the DFT code but with older PAW data and coarser k-meshes, the spin–orbit part in its multicollinear form, which we trust less, differed from the projected form's by a median of 21%, and had the other sign for 6. In the projected form, second variation came within 10% of self-consistent runs for 56 of the 58 of those that had both."}, "notes": ["These values belong to the calculated collinear order, which may well not be the real one, and another order would have others.", "The anisotropy is for 0 K, and includes the dipolar energy.", "The remaining notes are on the crystal's structure and ground state.", "In our tests on oxides of divalent Mn or Ni, the gap in r²SCAN with a U was mostly too narrow, by up to 1.8 eV.", "r²SCAN+U can choose the wrong magnetic order, or give one to a crystal that really has none."], "caution": "Some of these results are doubtful; see the notes after them.", "structure": {"cell": {"a": 13.552, "b": 10.124, "c": 8.869, "beta": 107.56}, "sites": [["K", "4e", 0, 0.1382, 0.25], ["Mn", "4e", 0, 0.7829, 0.25], ["Ga", "8f", 0.1693, 0.4264, 0.5683], ["H", "8f", 0.144, 0.2661, 0.0576], ["H", "8f", 0.1504, 0.1175, 0.0126], ["P", "4e", 0, 0.4966, 0.25], ["P", "8f", 0.2125, 0.1261, 0.6802], ["O", "8f", 0.0591, 0.4036, 0.3833], ["O", "8f", 0.0704, 0.4065, 0.6955], ["O", "8f", 0.1046, 0.0964, 0.6877], ["O", "8f", 0.1027, 0.1918, 1.0015], ["O", "8f", 0.204, 0.4081, 0.1607], ["O", "8f", 0.2299, 0.0432, 0.5447], ["O", "8f", 0.2341, 0.2732, 0.6591]], "relaxed_in": "r²SCAN+U (U = 1.7 eV on Mn)", "starting_structure": "a measured one from the Crystallography Open Database"}, "values": {"anisotropy_constant_MJ_per_m3": 0.0035, "anisotropy_energy_meV_per_magnetic_atom": 0.0063, "easy_axis": "[0.19 0 1]", "hard_axis": "b", "direction_is_clear_of_the_known_error": false, "spin_magnetisation_T": 0.2}, "ground_state": {"method": "r²SCAN+U", "program": "dft", "energy_above_hull_meV_per_atom": 0, "magnetic_order": "ferromagnetic", "kind_of_order_is_decided_in_this_method": false}, "notes_on_the_results": {"notes": ["Spin–orbit coupling is added to the collinear state by second variation. In r²SCAN the spin moments within atomic spheres are Mn 4.16 μB. This calculation leaves out the U, so its moments and gap differ from the ground state's. Without spin–orbit coupling, and on a rough k-mesh, the gap is about 3.1 eV.", "The easiest direction comes out as [0.19 0 1]. Spins along [1 0 0.02] cost 0.0063 meV per magnetic atom more, and along b, the hardest, 0.0152. The barrier between the first two is K = 0.0035 MJ/m³. K is less than semilocal functionals usually miss by in an insulator, so which direction is easier isn't settled.", "In meV per magnetic atom, the energy along [1 0 0.02] less that along [0.19 0 1] is made of +0.0069 from spin–orbit coupling in second variation and −0.0005 from the dipolar fields between the atoms (without a sample's shape). Half the change in each element's spin–orbit energy is K +0.0000, Mn +0.0113, Ga −0.0001, H +0.0000, P −0.0048, O +0.0001. That splits what two elements cause together equally between them, and would add up to the first part if second order were exact.", "Orbital moments projected on orthogonalised (Löwdin) atomic orbitals are all under 0.002 μB.", "The anisotropy field 2|K|/M would be 0.044 T and the hardness 0.33, but no field, magnetic hardness or energy product is given as a value, since K's sign isn't settled.", "The dipolar part is summed over the spin density of the run without spin–orbit coupling. It leaves out each atom's field on itself, taking an atom to be all the points that lie nearest to it. With touching spheres as the atoms, it would be +0.0055 meV per magnetic atom, in place of −0.0005.", "In its projected form, r²SCAN sees the spin density only along the direction that is being tested, so a tilt of the spins away from that direction has no exchange field.", "The finest k-mesh has 144 points, with a smearing of 0.05 eV. The directions are compared by their free energies at that smearing. The PAW data and the cutoff, of 594 eV, are the defaults of the DFT code.", "The remaining notes are on the crystal's structure and ground state.", "The magnetic order is undecided, since the lowest states are too close to rank with confidence.", "The gap depends on the order: in r²SCAN+U and on the same k-points, another state, with opposed spins and no net moment, has a gap that is 0.07 eV wider."]}, "run_times": {"this_property": ["r²SCAN single point (50 atoms, 18 k-points, spin-polarised): 28 s on 8 vCPUs (Intel Xeon).", "NumPy and SciPy, dipolar sum over the spin density: 48 s on 8 vCPUs (Intel Xeon).", "r²SCAN single point with force-theorem magnetic anisotropy, continued from the converged state, 2 runs (50 atoms, 18 k-points, spin-polarised): 86 s and 2.9 min (144-point k-mesh for the non-self-consistent bands) on 8 vCPUs (Intel Xeon).", "Together these used 45 vCPU-minutes."]}}